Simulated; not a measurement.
{"formula": "Ba2ZnMoO6", "space_group": "Fm-3m", "property": "point defect", "of": {"defect": "K on Ba's site"}, "method": {"name": "DD-RSH-CAM supercell at one k-point, with the atoms held where r²SCAN left them after a search in PBEsol, and corrected for its size", "program": "VASP 6.6.1, with our DFT code for the band gap and the permittivities, and pydefect 0.10.1 for the correction", "known_error": "Four deep acceptors' levels were 0.4 to 1.2 eV deeper than measured."}, "notes": ["Charges from +1 to −1 were calculated, in a supercell of 60 atoms whose images lie 9.9 Å apart. There, at one mean-value k-point, away from Γ, VASP relaxed nine defect structures with PBEsol, and then, with r²SCAN, the best at each charge that the defect held. A relaxation stops, often at its first step in the second functional, once it is predicted to gain under 4 meV more in the first or 8 meV in the second, and that gain is counted. One that runs out of steps may have up to 50 meV left. The size correction (after Kumagai and Oba) uses a static permittivity of 39.", "VASP then ran DD-RSH-CAM on three of the defect's structures and on the perfect cell, with the atoms held. Those are the states that were stable in r²SCAN or might become so, and the hybrid hasn't tested any other charge. The valence-band top is the perfect cell's highest level, moved by r²SCAN's step from its k-point to the true top, and the gap of 4.5 eV is DD-RSH-CAM's by our DFT code. DD-RSH-CAM's share of exact exchange falls from 100% at short range to 20% at long range, which is the inverse of the crystal's electronic permittivity, and is half way between at 0.3 Å. Where a band edge is made of d levels whose shell isn't full, DD-RSH-CAM's gap can be far too wide: by 1 to 3 eV in the monoxides from MnO to NiO (Liu et al., 2020, J. Phys.: Condens. Matter 32, 015502). In our tests it is 0.7 eV too wide in TiO₂, whose shell is empty, and in LiCoO₂, whose cobalt has no moment, it is 6.5 eV where HSE06 gives 4.2.", "This K has no valence electron left to give once the defect's charge is −1, so at +1 the further holes are on the host's atoms. Only the nearest neighbours are listed, so longer bonds may be left out.", "The remaining notes are on the crystal's structure and ground state.", "The gap in r²SCAN is typically 20 to 30% too narrow, by our tests."], "caution": "Some of these results are doubtful; see the notes after them.", "values": {"host_band_gap_eV": 4.5, "stable_charges": [1, 0, -1], "transition_levels": [{"charges": "+1/0", "above_valence_band_eV": 1.41, "below_conduction_band_eV": 3.09}, {"charges": "0/-1", "above_valence_band_eV": 1.68, "below_conduction_band_eV": 2.83}]}, "structure": {"cell": {"a": 8.111}, "sites": [["Ba", "8c", 0.25, 0.25, 0.25], ["Zn", "4a", 0, 0, 0], ["Mo", "4b", 0.5, 0.5, 0.5], ["O", "24e", 0.2626, 0, 0]], "relaxed_in": "r²SCAN", "starting_structure": "a calculated one from the Materials Cloud three-dimensional crystals database, as copied in the data set Massive Atomic Diversity"}, "ground_state": {"method": "r²SCAN", "program": "our DFT code", "energy_above_hull_meV_per_atom": 0, "magnetic_order": "none"}, "notes_on_the_results": {"notes": ["As the Fermi level rises through the gap, the defect's charge goes from +1 to 0, then −1. (+1/0) lies 1.41 eV above the valence-band top and 3.09 eV below the conduction-band bottom. (0/−1) lies 1.68 eV above the valence-band top and 2.83 eV below the conduction-band bottom.", "Counting from the valence-band top, the study from r²SCAN's energies, in HSE06's gap of 3.6 eV, has (+1/0) at 0.63 eV; (0/−1) at 0.68 eV. That puts (+1/0) 2.99 eV and (0/−1) 2.94 eV below HSE06's conduction-band bottom. That study's energy at a charge of 0 isn't plain r²SCAN's, whose self-interaction tends to spread a carrier. The trapped hole's energy is taken from its orbital, as calculated in the same structure without that carrier.", "At a charge of −1, it has 12 O at 2.90 Å, 4 Zn at 3.49 Å and 4 Mo at 3.48 Å, where Ba had 12 O at 2.87 Å, 4 Zn at 3.51 Å and 4 Mo at 3.51 Å. At a charge of 0, with one unpaired electron and 76% of the atoms' spin on one O, it has 12 O at 2.85 to 2.91 Å, 1 Zn at 3.46 Å and 1 Mo at 3.47 Å, where Ba had 12 O at 2.87 Å, 1 Zn at 3.51 Å and 1 Mo at 3.51 Å. At a charge of +1, it has 12 O at 2.58 to 3.14 Å, where Ba had 12 O at 2.87 Å, and one O atom has moved 0.8 Å towards the defect's site, and two O have formed a bond of 1.54 Å.", "At a charge of 0, DD-RSH-CAM leaves a force of 1.0 eV/Å, net of any in the perfect cell, on an atom, so that state might gain up to some tenths of an eV by relaxing. With self-interaction taken out, the study in r²SCAN traps a hole 0.68 eV from the valence-band top, at a charge of 0. Methods can differ by half an eV or more on such a carrier, even on one structure.", "In the study in r²SCAN, the last hole at a charge of +1 is bound hardly more deeply, if at all, than one that traps itself in the perfect crystal, which gains 0.49 eV with its self-interaction avoided. So it may belong or pass to the host, and that charge may not be stable."]}, "run_times": {"this_property": ["Our DFT code, r²SCAN DFPT permittivity and Born charges with their ground state (10 atoms, 5×5×5 k-mesh, further k-points of its own for the field's response): 23 s on 4 vCPUs (AMD EPYC).", "Our DFT code, RPA@r²SCAN dielectric matrix at one q-point with its ground state (10 atoms, 4 k-points, 1,197 empty bands, 150 eV screening cutoff): 13 s on 16 vCPUs (AMD EPYC).", "Our DFT code, DD-RSH-CAM single point (10 atoms, 4×4×4 k-mesh): 17 s on 16 vCPUs (AMD EPYC).", "Our DFT code, DD-RSH-CAM's screened stand-in single point with band energies (10 atoms, 4×4×4 k-mesh, bands at 2 k-points): 28 s on 16 vCPUs (AMD EPYC).", "Our DFT code, r²SCAN single point (10 atoms, 4×4×4 k-mesh): 4 s on 4 vCPUs (Intel Xeon 6975P-C).", "Our DFT code, HSE06 single point with band energies (10 atoms, 4×4×4 k-mesh, bands at 2 k-points): 24 s on 16 vCPUs (AMD EPYC).", "Our DFT code, r²SCAN single point with band energies (10 atoms, 5×5×5 k-mesh, bands at 4 k-points): 4 s on 4 vCPUs (AMD EPYC).", "Our DFT code, r²SCAN DFPT Γ-point phonons, permittivity and Born charges with their ground state (10 atoms, 5×5×5 k-mesh, further k-points of its own for the field's response): 19 s on 16 vCPUs (AMD EPYC).", "pydefect, finite-size charge corrections, 16 runs: 2 to 3 s each on 4 vCPUs, summing to 35 s.", "Its runs, timed or not, include those on the perfect crystal, and the semilocal search for the defect's structures."]}}